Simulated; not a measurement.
{"formula": "C6H14Cl2Na2O9S2", "space_group": "C2/c", "property": "Bader charges", "method": {"name": "r²SCAN+rVV10, with Bader's analysis of the density", "program": "our DFT code", "known_error": "In our tests on over 100 crystals, our DFT code's and VASP's mean charges of an element differed by 0.01 e in the median, and by about 0.3 e at most, in perchlorates, where our DFT code's match a calculation with all the electrons."}, "notes": ["Sites are numbered by element in the order of the structure's list, and are given only where an element's atoms differ by 0.05 e or more.", "A Bader charge is not an oxidation state: in a salt it's usually smaller, and in an alloy it also counts how the atoms share the space.", "Our own script averages the atoms' charges, and gives any maximum of the density on a bond between two like atoms of a non-metal or metalloid to those atoms.", "The remaining notes are on the crystal's structure and ground state.", "The gap in r²SCAN+rVV10 is typically 20 to 30% too narrow, by our tests."], "values": {"mean_charges_e": {"Na": 0.9, "H": 0.23, "C": 0.18, "O": -1.35, "S": 3.37, "Cl": -0.32}, "charges_of_unlike_sites_e": {"H1": 0.6, "H2": 0.63, "H3": 0.11, "H4": 0.03, "H5": 0.07, "H6": 0.07, "H7": 0.08, "C1": -0.17, "C2": 0.6, "C3": 0.1, "O1": -1.21, "O2": -1.43, "O3": -1.43, "O4": -1.43, "O5": -1.2}, "mean_basin_volumes_Å3": {"Na": 8.1, "H": 5.4, "C": 7.7, "O": 17.1, "S": 5.0, "Cl": 31.6}}, "structure": {"cell": {"a": 27.494, "b": 5.268, "c": 10.457, "beta": 102.4}, "sites": [["Na", "8f", 0.0448, 0.1097, 0.1296], ["H", "8f", 0.02, 0.2471, 0.8136], ["H", "8f", 0.0964, 0.3221, 0.742], ["H", "8f", 0.1274, 0.0344, 0.4667], ["H", "8f", 0.1609, 0.4436, 0.6772], ["H", "8f", 0.1601, 0.3209, 0.4536], ["H", "8f", 0.1822, 0.1243, 0.1729], ["H", "8f", 0.2226, 0.114, 0.6337], ["C", "8f", 0.1327, 0.2308, 0.5007], ["C", "8f", 0.1497, 0.2478, 0.6501], ["C", "8f", 0.194, 0.0727, 0.6883], ["O", "4e", 0, 0.8648, 0.25], ["O", "8f", 0.036, 0.2339, 0.4745], ["O", "8f", 0.0705, 0.3995, 0.2955], ["O", "8f", 0.0795, 0.3573, 0.9948], ["O", "8f", 0.1125, 0.17, 0.7161], ["S", "8f", 0.0752, 0.3874, 0.4385], ["Cl", "8f", 0.2231, 0.1032, 0.8592]], "relaxed_in": "r²SCAN+rVV10", "starting_structure": "a measured one from the Crystallography Open Database"}, "ground_state": {"method": "r²SCAN+rVV10", "program": "our DFT code", "energy_above_hull_meV_per_atom": 166, "magnetic_order": "none"}, "notes_on_the_results": {"notes": ["The remaining notes are on the crystal's structure and ground state.", "Its volume ends 6% smaller than in the measured structure from which it began. The calculation leaves out thermal and zero-point expansion."]}, "run_times": {"this_property": ["Our DFT code, r²SCAN+rVV10 single point with Bader charges (70 atoms, 60 k-points): 38 s on 16 vCPUs (AMD EPYC)."]}}